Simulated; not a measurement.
{"material": "amorphous Mg₀.₆Hf₀.₄O₁.₄ on SiGe", "family": "amorphous insulators on silicon, germanium and other cubic channels", "design": {"channel": "SiGe", "host": "Mg", "guest": "Hf", "share": 0.4, "nitrogen": 0}, "what": "one cell of amorphous Mg₀.₆Hf₀.₄O₁.₄", "formula": "Hf19Mg28O66", "method": "Quenched from the melt with the learned potential PET-MAD, which also gave the vibrations, and relaxed with its cell in r²SCAN (our DFT code). The gap with vibrations is from one snapshot, so its difference from the gap at rest is noisy. A gap is at Γ. It passes over one filled level for every 20 anions, and up to as many empty ones that are spread over fewer than ten atoms. The optical permittivity is from r²SCAN in VASP.", "check_against_measurements": {"summary": "This method failed its check, against internal photoemission from one group on 12 channels and photoemission from seven groups on silicon. Between channels, a change in the insulator's conduction edge over the channel's valence edge was 0.68 eV off (root mean square), where 0.5 was allowed and predicting no change gives 0.70. A change of insulator was 0.69 eV off for electrons, against 0.64, and 0.87 for holes, against 0.92. Without silica, both were about twice as far off as predicting no change. Against internal photoemission, the conduction edges of insulators other than silica lay 0.5 eV too low on silicon, on average, and 0.5 eV too high on germanium. Barriers for holes were 0.7 eV too high on average, and Al₂O₃'s and HfO₂'s on silicon 0.9 to 2.3 eV too high. Nine of the alloy channels weren't compared, SiGe among them. The channel's gap, which the barrier for electrons subtracts, is unchecked, as are the density, the permittivity and the bonds.", "properties": {}}, "caveats": ["By our own rule, a cell is partly crystallised if its cations' strongest Bragg peak is over half a perfect crystal's. Glassy ones have 0.15 to 0.4 of it, and some lie between.", "The hybrid's gaps of these glasses can miss those of real films by about 2 eV either way. Silica's is 9.9 eV against a measured 8.9 (Afanas'ev and Stesmans, 2000)."], "quench_ps": 15.0, "partly_crystallised": false, "density_g_cm3": 6.234, "optical_permittivity_zz": 3.496, "gap_ev": {"r2scan": 4.344, "hse06": 5.348, "dielectric_dependent_pbe0": 6.428, "dielectric_dependent_pbe0_with_vibrations": 6.179}, "cations": {"Hf": {"anions_around": 6.316, "median_bond_angstrom": 2.102}, "Mg": {"anions_around": 4.786, "median_bond_angstrom": 2.032}}, "largest_force_left_ev_angstrom": 0.054, "structure_from_learned_potential": {"lattice_angstrom": [[11.079, 0.0, 0.0], [0.0, 11.079, 0.0], [0.0, 0.0, 11.079]], "sites_fractional": [["Hf", 0.7586, 0.0193, 0.3709], ["O", 0.5037, 0.9822, 0.5515], ["O", 0.661, 0.3623, 0.8223], ["O", 0.5995, 0.1108, 0.3987], ["O", 0.623, 0.1329, 0.6724], ["Hf", 0.1882, 0.621, 0.5822], ["Hf", 0.8062, 0.3444, 0.9131], ["O", 0.7646, 0.6286, 0.4671], ["O", 0.9219, 0.2862, 0.5231], ["O", 0.4194, 0.054, 0.8295], ["O", 0.376, 0.8262, 0.9039], ["Mg", 0.1347, 0.7499, 0.1035], ["Mg", 0.16, 0.3245, 0.1438], ["O", 0.3098, 0.743, 0.6729], ["O", 0.3213, 0.4822, 0.5502], ["O", 0.5597, 0.5472, 0.0431], ["Mg", 0.5896, 0.8415, 0.1749], ["Mg", 0.7171, 0.1362, 0.146], ["O", 0.8713, 0.6919, 0.9074], ["Hf", 0.9907, 0.4063, 0.6536], ["O", 0.0502, 0.1284, 0.931], ["O", 0.151, 0.8902, 0.9771], ["Hf", 0.5351, 0.9327, 0.9071], ["Mg", 0.0935, 0.2898, 0.8732], ["Mg", 0.4652, 0.6788, 0.7362], ["Mg", 0.4292, 0.6753, 0.0042], ["O", 0.261, 0.0885, 0.0577], ["O", 0.4788, 0.9835, 0.0845], ["O", 0.0674, 0.0321, 0.5011], ["O", 0.8139, 0.4875, 0.0313], ["O", 0.555, 0.6147, 0.5831], ["Mg", 0.3109, 0.9058, 0.0709], ["Mg", 0.3556, 0.6795, 0.2838], ["O", 0.8555, 0.2088, 0.7693], ["O", 0.1648, 0.4745, 0.7143], ["O", 0.7079, 0.9753, 0.8465], ["Hf", 0.2947, 0.4137, 0.3699], ["Hf", 0.2682, 0.3149, 0.646], ["Mg", 0.1162, 0.8847, 0.6012], ["Mg", 0.9262, 0.797, 0.7789], ["O", 0.7426, 0.7031, 0.1623], ["O", 0.2764, 0.9143, 0.5048], ["O", 0.9567, 0.4175, 0.8379], ["Mg", 0.5031, 0.4423, 0.5475], ["Hf", 0.0426, 0.5778, 0.3395], ["O", 0.0504, 0.7555, 0.4729], ["O", 0.3857, 0.5742, 0.8599], ["Hf", 0.4007, 0.1402, 0.1708], ["Hf", 0.9614, 0.1233, 0.6179], ["Mg", 0.9576, 0.2794, 0.3287], ["Mg", 0.8609, 0.8392, 0.1748], ["O", 0.8163, 0.4694, 0.6484], ["Hf", 0.6712, 0.9545, 0.6415], ["O", 0.3341, 0.1321, 0.6028], ["O", 0.4922, 0.7879, 0.3202], ["Mg", 0.2304, 0.1035, 0.456], ["Mg", 0.6405, 0.2766, 0.3426], ["Hf", 0.7225, 0.6214, 0.6583], ["O", 0.8106, 0.0493, 0.5508], ["Mg", 0.23, 0.0814, 0.8722], ["O", 0.3481, 0.068, 0.3204], ["O", 0.5339, 0.8523, 0.7316], ["O", 0.266, 0.258, 0.826], ["O", 0.6515, 0.4307, 0.257], ["O", 0.2256, 0.6141, 0.3944], ["O", 0.3141, 0.7366, 0.1264], ["O", 0.7946, 0.1908, 0.003], ["O", 0.6307, 0.6156, 0.8161], ["O", 0.5643, 0.223, 0.18], ["O", 0.9, 0.4581, 0.3221], ["O", 0.7967, 0.7861, 0.661], ["O", 0.137, 0.9104, 0.2088], ["O", 0.6552, 0.34, 0.5152], ["O", 0.4668, 0.3312, 0.9835], ["O", 0.4107, 0.5167, 0.2649], ["Mg", 0.2326, 0.4971, 0.8921], ["O", 0.3301, 0.3073, 0.2012], ["Mg", 0.0693, 0.8982, 0.3666], ["Mg", 0.4251, 0.9313, 0.3996], ["Mg", 0.7182, 0.2838, 0.6701], ["O", 0.9493, 0.977, 0.7455], ["O", 0.2029, 0.9533, 0.7469], ["Mg", 0.5274, 0.4657, 0.881], ["Mg", 0.6092, 0.7133, 0.4304], ["O", 0.5857, 0.7842, 0.0037], ["O", 0.0843, 0.2488, 0.6894], ["O", 0.1314, 0.4327, 0.2797], ["O", 0.0364, 0.5264, 0.5259], ["O", 0.1236, 0.4091, 0.9999], ["O", 0.0583, 0.1882, 0.2053], ["O", 0.7102, 0.9654, 0.2013], ["Hf", 0.3672, 0.9409, 0.666], ["Hf", 0.0789, 0.0439, 0.1006], ["O", 0.2026, 0.284, 0.4727], ["O", 0.4541, 0.323, 0.6779], ["Mg", 0.793, 0.4465, 0.4639], ["O", 0.0806, 0.7376, 0.7099], ["Hf", 0.5045, 0.4071, 0.1511], ["O", 0.8962, 0.896, 0.3402], ["Hf", 0.874, 0.0581, 0.8941], ["Hf", 0.2058, 0.7822, 0.8428], ["Mg", 0.9901, 0.5496, 0.9681], ["Hf", 0.7141, 0.6515, 0.986], ["O", 0.9153, 0.9646, 0.0494], ["O", 0.1402, 0.6479, 0.9449], ["O", 0.6895, 0.8691, 0.4719], ["O", 0.8049, 0.1845, 0.2983], ["Hf", 0.506, 0.1774, 0.5408], ["Mg", 0.7847, 0.5299, 0.2089], ["O", 0.446, 0.3153, 0.4243], ["Mg", 0.4451, 0.233, 0.8381], ["Mg", 0.861, 0.7825, 0.4794], ["O", 0.0019, 0.6758, 0.1941]]}, "structure_after_r2scan": {"lattice_angstrom": [[11.4, -0.028, 0.201], [-0.028, 10.861, -0.194], [0.201, -0.194, 11.039]], "sites_fractional": [["Hf", 0.7522, 0.0274, 0.3698], ["O", 0.5046, 0.9814, 0.5556], ["O", 0.6711, 0.3671, 0.8261], ["O", 0.5941, 0.1097, 0.3994], ["O", 0.6215, 0.1355, 0.675], ["Hf", 0.1985, 0.6127, 0.587], ["Hf", 0.8101, 0.3471, 0.9129], ["O", 0.7562, 0.6238, 0.4606], ["O", 0.9231, 0.2863, 0.5232], ["O", 0.4171, 0.0506, 0.8309], ["O", 0.3767, 0.8206, 0.9025], ["Mg", 0.1381, 0.7472, 0.1047], ["Mg", 0.1646, 0.3194, 0.1463], ["O", 0.3172, 0.736, 0.6771], ["O", 0.3263, 0.48, 0.5535], ["O", 0.5595, 0.5481, 0.043], ["Mg", 0.5881, 0.8429, 0.1739], ["Mg", 0.7143, 0.1453, 0.1463], ["O", 0.8627, 0.7024, 0.9021], ["Hf", 0.9932, 0.4093, 0.6557], ["O", 0.0492, 0.1257, 0.9282], ["O", 0.1577, 0.8935, 0.9774], ["Hf", 0.5362, 0.9328, 0.9052], ["Mg", 0.0893, 0.2899, 0.8729], ["Mg", 0.4669, 0.675, 0.7419], ["Mg", 0.4303, 0.6748, 0.0048], ["O", 0.2577, 0.0949, 0.0623], ["O", 0.4741, 0.9848, 0.0815], ["O", 0.0713, 0.0278, 0.4985], ["O", 0.8141, 0.4922, 0.035], ["O", 0.5539, 0.6166, 0.5834], ["Mg", 0.3107, 0.9074, 0.0696], ["Mg", 0.354, 0.685, 0.2876], ["O", 0.8578, 0.207, 0.7672], ["O", 0.1667, 0.4735, 0.7178], ["O", 0.7071, 0.9801, 0.8462], ["Hf", 0.2971, 0.4117, 0.371], ["Hf", 0.2681, 0.3132, 0.6471], ["Mg", 0.121, 0.8888, 0.6004], ["Mg", 0.9281, 0.7901, 0.7656], ["O", 0.7393, 0.7095, 0.1611], ["O", 0.2832, 0.9071, 0.5079], ["O", 0.9608, 0.4197, 0.8429], ["Mg", 0.5025, 0.4442, 0.5497], ["Hf", 0.0458, 0.5791, 0.3421], ["O", 0.0254, 0.7509, 0.449], ["O", 0.3881, 0.5648, 0.8634], ["Hf", 0.4006, 0.1419, 0.1702], ["Hf", 0.96, 0.1221, 0.6151], ["Mg", 0.9532, 0.281, 0.3263], ["Mg", 0.8431, 0.8554, 0.1633], ["O", 0.8248, 0.4786, 0.6489], ["Hf", 0.6695, 0.9552, 0.6403], ["O", 0.3359, 0.1303, 0.6045], ["O", 0.4944, 0.7877, 0.3187], ["Mg", 0.2355, 0.0943, 0.4577], ["Mg", 0.6276, 0.2832, 0.3468], ["Hf", 0.7183, 0.6235, 0.6535], ["O", 0.8099, 0.0527, 0.5484], ["Mg", 0.229, 0.0819, 0.8758], ["O", 0.3496, 0.0625, 0.3169], ["O", 0.5373, 0.8499, 0.7305], ["O", 0.2605, 0.2612, 0.8283], ["O", 0.652, 0.4359, 0.2562], ["O", 0.2276, 0.6175, 0.4009], ["O", 0.3125, 0.7375, 0.1298], ["O", 0.7999, 0.1941, 0.0044], ["O", 0.6291, 0.6152, 0.8143], ["O", 0.5613, 0.2243, 0.1819], ["O", 0.9031, 0.4614, 0.3248], ["O", 0.7954, 0.7882, 0.655], ["O", 0.1247, 0.9088, 0.2061], ["O", 0.6552, 0.3436, 0.5223], ["O", 0.4682, 0.3257, 0.9866], ["O", 0.416, 0.5207, 0.2743], ["Mg", 0.2347, 0.4905, 0.8956], ["O", 0.3314, 0.3113, 0.2032], ["Mg", 0.0491, 0.9026, 0.3608], ["Mg", 0.4321, 0.9357, 0.4002], ["Mg", 0.7222, 0.282, 0.6708], ["O", 0.9528, 0.9741, 0.7374], ["O", 0.2068, 0.9521, 0.7478], ["Mg", 0.5296, 0.4605, 0.8805], ["Mg", 0.6044, 0.7085, 0.4265], ["O", 0.5855, 0.7858, 0.0012], ["O", 0.0836, 0.2473, 0.6854], ["O", 0.1378, 0.427, 0.2902], ["O", 0.0486, 0.5237, 0.5296], ["O", 0.1238, 0.4063, 0.0069], ["O", 0.0531, 0.1882, 0.2051], ["O", 0.7042, 0.9725, 0.197], ["Hf", 0.3699, 0.934, 0.6683], ["Hf", 0.0756, 0.0415, 0.0959], ["O", 0.2134, 0.2779, 0.474], ["O", 0.451, 0.3263, 0.6839], ["Mg", 0.7968, 0.4405, 0.4667], ["O", 0.0886, 0.7384, 0.7016], ["Hf", 0.5092, 0.4116, 0.1539], ["O", 0.8848, 0.9034, 0.3289], ["Hf", 0.8744, 0.0557, 0.8919], ["Hf", 0.2083, 0.7801, 0.8411], ["Mg", 0.9997, 0.5461, 0.9969], ["Hf", 0.7149, 0.6509, 0.9834], ["O", 0.9157, 0.9643, 0.0427], ["O", 0.1411, 0.6464, 0.9411], ["O", 0.6864, 0.869, 0.4682], ["O", 0.7971, 0.1943, 0.301], ["Hf", 0.5055, 0.1784, 0.5488], ["Mg", 0.7874, 0.537, 0.2162], ["O", 0.4526, 0.3141, 0.4255], ["Mg", 0.4332, 0.2316, 0.8407], ["Mg", 0.8489, 0.7831, 0.4667], ["O", 0.0144, 0.6438, 0.177]]}, "run_times": ["r²SCAN and HSE06 on the channel's crystal in our DFT code (8 atoms): 40 s on 16 vCPUs (AMD EPYC).", "melt, quench and vibrations of the glass with PET-MAD, 6 runs (113 atoms): 3,678 to 3,972 s each on 4 vCPUs (AMD EPYC).", "r²SCAN relaxation of the glass in our DFT code, 6 runs (113 atoms): 161 to 482 s each on 16 vCPUs (AMD EPYC, Intel Xeon).", "levels of the glass in our DFT code, once with HSE06 and twice with dielectric-dependent PBE0, 6 runs (113 atoms): 420 to 601 s each on 16 vCPUs (AMD EPYC).", "melt and quench of the insulator on the channel with PET-MAD, 10 runs (236 atoms): 1,159 to 1,449 s each on 16 vCPUs (AMD EPYC).", "r²SCAN relaxation of the stack in our DFT code, 10 runs (236 atoms): 202 to 686 s each on 16 vCPUs (AMD EPYC, Intel Xeon)."]}